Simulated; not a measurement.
{"step": "Rh(C2H4)2(acac)* → Rh(CH3C(O)CHC(CH2)O)(C2H4)2* + H*", "covered_by": "Al*, 18 in the cell, or 11.4 a nm²", "abbreviations": {"acac": "acetylacetonate, C5H7O2"}, "face": "Rh(111)", "about": "Part of a network of reactions for the thermal atomic layer deposition of Rh on itself. The slab was cut from the crystal at rev-vdW-DF2's lattice (a = 3.811 Å), and is 6.6 Å thick, with its lowest 50% of atoms held. In rev-vdW-DF2's tests of this slab with Cl, CO and an adatom, a finer k-mesh than the energies' moved an energy of adsorption by up to 0.01 eV (0.6%), a wider cell (where the site was the same) by 0.04 eV (2.1%), and more held layers by 0.06 eV (3.0%), where the percentages are of those energies' mean size. The clean slab has no moment in rev-vdW-DF2, but r²SCAN+rVV10 has a magnetic state that is 3 meV an atom lower, which isn't used.", "method": "Plane-wave PAW DFT in our DFT code. rev-vdW-DF2 made the structures and vibrations, from starts that learned potentials proposed, and r²SCAN+rVV10, optB88-vdW and RPBE are single points on those structures. optB88-vdW is close kin to rev-vdW-DF2, so their agreement shows little. RPBE has no dispersion, so it binds large fragments too weakly, to the slab and to each other. A star marks what is adsorbed. Energies are electronic, with no zero-point energy unless they say so. PET-MAD ran with D3 dispersion. The slab is Rh100, with its lowest 50 atoms held, in a cell of 1.57 nm² by 27.5 Å, with a dipole correction. Its k-mesh is 2×2 shifted for structures and 3×3 for energies, which are extrapolated from a Gaussian smearing of 0.2 eV. Each energy had a search for lower electronic states. rev-vdW-DF2's also tested for a magnet, and the other methods have spin only where it found one. In a bond or a structure the slab's atoms are marked (s) and the layer's (l), and z is from the slab's highest atom under the layer alone. Atoms count as bonded within 1.22 times the sum of their covalent radii plus 0.1 Å, and hollows of different stacking aren't told apart. Wavenumbers are with the slab held still, so by the reduced mass the stretch of a bond to one of its atoms is too low, by up to about half where that atom is much the lighter. The layer is held still too, so the stretch of a heavy atom's bond to one of its light atoms can be several times too low. The layer serves as the surface. Its atoms stay near their places in the lowest arrangement found in which all touch the slab, and none of the slab's moves by over about 1.8 Å. Each energy is taken against that layer alone. Whatever the equation names is added to the whole layer. Whether such a layer would form, or last at a process's temperature, isn't tested here. Each reactant and product is at its lowest found, in a cell of its own with the whole layer.", "the_layer_alone_in_rev-vdW-DF2": {"copies_by_their_bonds": {"Al to 3 Rh": 18}, "contacts_of_bonding_length_between_copies": {"Al–Al": 33}}, "search": "The learned potential PET-MAD began 18 scans and 40 guesses with the bonds half made, and refined the lowest. Another search began from a low pose of Rh(C2H4)2(acac)* that DFT had relaxed, and DFT also tried pulling that apart. DFT tried only the lowest few paths, and a lower one may exist. Moves between sites are taken to be faster than the step.", "known_errors": ["Against 15 barriers of small molecules on Ru, Rh, Ir and NiAl, derived from measurements (three are those of functionals that match molecular beams, one of them RPBE), the mean absolute error was 0.41 eV (46% of the mean size) in rev-vdW-DF2, 0.50 (55%) in r²SCAN+rVV10, 0.35 (39%) in optB88-vdW and 0.16 (18%) in RPBE. On average rev-vdW-DF2 put the 7 from the gas 0.56 eV (77%) too low, the 5 splittings on the surface 0.29 eV (31%) too low and the 3 recombinations 0.28 eV (22%) too high. In rev-vdW-DF2, 29 differences between them of over 0.2 eV (0.87 on average) were 58% off, and 86% had the right sign. So rev-vdW-DF2 missed our pass mark (0.2 eV and 25%, with differences under 50% off and 85% right in sign). RPBE met it. Trends between faces are barely tested. No measured case had a halogen, a precursor or a large ligand, or was on Mo or a silicide.", "In all 26 whole reactions that were checked against tabulated enthalpies (of metal halides, carbonyls and RuO₄), all four methods put the way from the gaseous precursor to the film too far uphill, by a mean 1.6 to 1.9 eV a molecule (47% to 57% of the mean size). Their spread doesn't show this error, and how it's shared among the steps is unknown.", "That check is of clean faces. Among spectators only two values were checked, water's binding among O on Ru and CO's barrier to burning among O on Rh (with 0.44 of a layer, against the measured 0.5), and the mean absolute error was 0.18 eV (20% of the mean size) in rev-vdW-DF2, 0.33 (37%) in r²SCAN+rVV10, 0.18 (21%) in optB88-vdW and 0.27 (30%) in RPBE. These are too few for a pass.", "A lower arrangement may exist. A fragment that is no step's reactant has seldom had such a start.", "Of 161 random states and tops on covered faces, a search twice as long from another seed found one lower by over 0.1 eV for 29 (18%), by 1.12 eV at most, and only a higher one for 25. It found one for 1 of the 2 that had none.", "In 14 random cases with no spin in the narrower cells, VASP's r²SCAN+rVV10 gave the saddles' heights over their two ends within 0.008 eV of this program's on average (1.0% of their mean size), and 0.04 eV at worst."], "outcome": "The top is a saddle that was converged on DFT's forces, with a negative curvature along its mode. DFT relaxations from its two sides gave the structures before and after it. Those could stop at 0.05 eV/Å, so either may be a shelf and no true minimum.", "top_above_the_reactants_eV": {"covered": {"rev-vdW-DF2": 1.84, "r²SCAN+rVV10": 2.06, "optB88-vdW": 1.8, "RPBE": 1.83, "range": "0.26 eV, 14% of their mean size (0.26 eV without RPBE)"}}, "top_above_the_free_molecule_eV": {"covered": {"rev-vdW-DF2": -2.86, "r²SCAN+rVV10": -3.21, "optB88-vdW": -3.02, "RPBE": -0.49, "range": "2.72 eV, 114% of their mean size (0.35 eV without RPBE)", "signs": "agree"}, "clean": {"rev-vdW-DF2": -2.02, "r²SCAN+rVV10": -2.73, "optB88-vdW": -1.94, "RPBE": 1.02}}, "rise_of_the_top_from_the_clean_face_eV": {"rev-vdW-DF2": -0.85, "r²SCAN+rVV10": -0.49, "optB88-vdW": -1.08, "RPBE": -1.51, "range": "1.02 eV, 104% of their mean size (0.59 eV without RPBE)", "signs": "agree"}, "rates": {"about": "By transition-state theory, at kT/h over the highest in free energy of the top and the two sides, with no tunnelling, diffusion or count of equivalent paths. Where two fragments meet, a constant is per site, and is to be multiplied by both coverages. The adsorbate's atoms vibrate harmonically on a rigid slab, with imaginary modes and those under 50 cm⁻¹ raised to that, which understates the entropy of what is loosely bound. They leave out the layer's own vibrations and the entropy of its arrangements. The products apart have no energy here, so no rise to them is counted.", "°C": [200, 300, 400], "forward": {"rev-vdW-DF2_zero_point_change_to_the_top_eV": -0.19, "rev-vdW-DF2_prefactor_over_the_top_at_300_°C_per_s": "1.9e+13", "log10_rate_constant_per_s": {"rev-vdW-DF2": [-4.4, -1.3, 1.0], "r²SCAN+rVV10": [-6.8, -3.2, -0.7], "optB88-vdW": [-4.0, -0.9, 1.3], "RPBE": [-4.3, -1.1, 1.1], "range": [2.8, 2.3, 2.0], "range_without_RPBE": [2.8, 2.3, 2.0]}}, "from_the_gas": {"about": "Of an ideal gas that is trapped at every collision, and then either leaves or takes this step, on 15 sites a nm².", "collisions_per_site_and_s_at_10_Pa": [5000.0, 4600.0, 4200.0], "log10_chance_per_collision": {"rev-vdW-DF2": [0.0, 0.0, 0.0], "r²SCAN+rVV10": [0.0, 0.0, 0.0], "optB88-vdW": [0.0, 0.0, 0.0], "RPBE": [-0.3, -1.3, -2.1], "range": [0.3, 1.3, 2.1], "range_without_RPBE": [0.0, 0.0, 0.0]}}}, "in_rev-vdW-DF2": {"apart": {"Rh(C2H4)2(acac)*": "Rh to 3 Al; C to 1 Al (×3); O to 2 Al (×2)"}, "along_the_path": {"before": {"eV_against_the_top_on_the_structures_mesh": -1.84, "parting_C23–H24_Å": 1.1, "bonded": "Rh to 3 Al; C to 1 Al (×2); O to 2 Al (×2)"}, "top": {"eV_against_the_top_on_the_structures_mesh": 0.0, "parting_C23–H24_Å": 1.58, "bonded": "Rh to 3 Al; C to 1 Al (×2); O to 2 Al (×2); H to 1 Al"}, "after": {"eV_against_the_top_on_the_structures_mesh": -1.08, "parting_C23–H24_Å": 3.43, "bonded": "Rh to 3 Al; C to 1 Al (×2); O to 2 Al (×2); H to 2 Al"}}, "at_the_top": {"bonds_to_the_slab_Å": {"Rh1–Al(l)": [2.43, 2.44, 2.54], "C5–Al(l)": [1.99], "C18–Al(l)": [2.08], "O19–Al(l)": [1.82, 1.95], "H24–Al(l)": [1.9], "O27–Al(l)": [1.87, 1.99]}, "own_bonds_Å": {"Rh1–C2": 2.19, "C2–C5": 1.51, "Rh1–C8": 2.23, "Rh1–C11": 2.21, "C8–C11": 1.4, "C14–C18": 1.53, "C18–O19": 1.5, "Rh1–C20": 2.27, "C18–C20": 1.55, "C20–C22": 1.46, "C22–C23": 1.4, "C22–O27": 1.37}, "bader_charge_e": -5.18, "bader_charges_e": {"Rh1": -1.08, "C2": -0.22, "C5": -0.65, "C8": -0.12, "C11": -0.12, "C14": 0.02, "C18": -0.2, "O19": -1.42, "C20": -0.13, "C22": 0.48, "C23": -0.05, "O27": -1.44}, "work_function_eV": {"the_layer_alone": 4.57, "with_it": 4.08}, "wavenumbers_cm-1": "1223i 65 73 97 109 118 120 140 162 176 183 192 208 219 254 270 273 295 309 321 353 377 424 426 475 489 530 536 557 599 618 624 648 708 742 781 845 884 888 894 905 915 930 967 980 990 1003 1011 1057 1069 1077 1093 1175 1185 1190 1206 1211 1254 1348 1354 1365 1378 1406 1422 1428 1477 1479 2736 2887 2893 2920 2936 2949 2953 2988 2995 3011 3025 3071 3093 3112", "structure_Å": "Rh1 0.00 0.00 3.83; C2 -2.08 -0.55 4.20; H3 -2.83 0.26 4.27; H4 -1.57 -0.61 5.20; C5 -2.71 -1.86 3.80; H6 -2.05 -2.71 4.03; H7 -3.68 -2.03 4.31; C8 -0.41 1.95 4.82; H9 -1.24 1.78 5.51; H10 -0.56 2.79 4.13; C11 0.89 1.54 5.14; H12 1.75 2.06 4.70; H13 1.10 1.03 6.08; C14 4.26 -1.18 4.68; H15 4.07 -0.47 5.51; H16 4.29 -2.20 5.10; H17 5.26 -0.96 4.27; C18 3.15 -1.07 3.64; O19 3.17 0.33 3.13; C20 1.78 -1.31 4.31; H21 1.88 -1.07 5.39; C22 1.29 -2.69 4.19; C23 1.63 -3.79 4.98; H24 2.55 -4.40 3.86; H25 2.18 -3.63 5.91; H26 0.99 -4.68 4.96; O27 0.86 -3.08 2.95; Al(l) 0.11 -1.69 1.94; Al(l) 1.56 0.66 2.08; Al(l) -1.33 0.82 1.97; Al(l) -3.05 -1.86 1.83; Al(l) 3.65 -2.05 1.86; Al(l) 4.36 0.82 1.83; Al(l) 2.05 -4.37 2.02"}}, "notes": ["The two faces' tops are bound in unlike ways, so their difference includes a change of path."], "doubts": ["Some of these results are doubtful; see the notes after them."], "notes_on_the_results": {"doubts": ["Rh(C2H4)2(acac)* moves an atom of the slab or the layer by 1.31 Å, so it doesn't simply lie on the face as that was cut.", "On PET-MAD 12 of 112 starts of Rh(C2H4)2(acac)* broke up, so it may split as it lands. Its state is only the lowest that stayed whole.", "The top moves an atom of the slab or the layer by 1.43 Å, so it doesn't simply lie on the face as that was cut."]}, "run_times": ["a search for a fragment's layers with the learned potential PET-MAD (131 atoms): 1,475 s on 16 vCPUs (Intel Xeon).", "anneals by molecular dynamics, and relaxations with a learned potential, and not DFT (118 atoms): 59 s on one shared H100.", "relaxations with a learned potential, and not DFT (118 atoms): 1 s on one shared H100.", "rev-vdW-DF2 relaxation of a slab in our DFT code, 5 runs (118 atoms): 87 to 179 s each on 16 vCPUs (AMD EPYC, Intel Xeon).", "rev-vdW-DF2 single point on a slab in our DFT code, with a search for lower electronic states, 3 runs (118 atoms): 148 to 2,865 s each on 16 vCPUs (Intel Xeon).", "a search for a fragment's poses with the learned potential PET-MAD (145 atoms): 4,456 s on 16 vCPUs (Intel Xeon).", "a search for a step's saddles with the learned potential PET-MAD, 2 runs (145 atoms): 2,080 to 2,825 s each on 16 vCPUs (AMD EPYC, Intel Xeon).", "rev-vdW-DF2 search for a saddle and its ends in our DFT code, with the learned potential PET-MAD choosing the steps, 3 runs (145 atoms): 2,721 to 9,681 s each on 16 vCPUs (AMD EPYC, Intel Xeon).", "r²SCAN+rVV10 single point on a slab in our DFT code, with a search for lower electronic states, 2 runs (118 to 145 atoms): 591 to 1,051 s each on 16 vCPUs (Intel Xeon).", "optB88-vdW single point on a slab in our DFT code, with a search for lower electronic states, 2 runs (118 to 145 atoms): 115 to 145 s each on 16 vCPUs (AMD EPYC).", "RPBE single point on a slab in our DFT code, with a search for lower electronic states, 2 runs (118 to 145 atoms): 132 to 173 s each on 16 vCPUs (Intel Xeon).", "a run of our DFT code that needed more memory (145 atoms): 413 s on 16 vCPUs (AMD EPYC).", "rev-vdW-DF2 single point on a slab in our DFT code, with a search for lower electronic states (145 atoms): 765 s on 32 vCPUs (Intel Xeon).", "rev-vdW-DF2 force constants of an adsorbate by finite differences in our DFT code, 5 runs (145 atoms): 1,074 to 2,860 s each on 16 vCPUs (AMD EPYC, Intel Xeon)."]}